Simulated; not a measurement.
{"formula": "Hg5Te4S", "space_group": "R3m", "property": "optical response and colour of a metal", "method": {"name": "r²SCAN+rVV10", "program": "dft", "known_error": "In our tests on 21 metals, its reflectance near 633 nm missed the measured one by 4 percentage points in the median, but by 19 to 28 in copper, TiN and AuAl₂, and in an earlier test by 38 in VN."}, "notes": ["The spectrum is that of independent particles, without local fields or spin–orbit coupling. The free electrons' damping isn't calculated, but taken as 0.1 eV. The transitions between bands are smeared by 0.1 eV, and their lifetimes, which would smooth peaks and dips, are left out.", "A reflectance is a flat surface's at normal incidence, and the colour is that of its mirror reflection in daylight. They and ε are means over polarisations. The film is free-standing and has that mean ε, and the sunlight is AM1.5G. The sphere is far smaller than the wavelength, and a value for a range is a mean over photon energy."], "caution": "Some of these results are doubtful; see the notes after them.", "structure": {"cell": {"a": 4.53, "c": 55.433}, "sites": [["Hg", "3a", 0, 0, 0], ["Hg", "3a", 0, 0, 0.1949], ["Hg", "3a", 0, 0, 0.3904], ["Hg", "3a", 0, 0, 0.5973], ["Hg", "3a", 0, 0, 0.7925], ["Te", "3a", 0, 0, 0.1443], ["Te", "3a", 0, 0, 0.5467], ["Te", "3a", 0, 0, 0.742], ["Te", "3a", 0, 0, 0.9489], ["S", "3a", 0, 0, 0.3444]], "relaxed_in": "r²SCAN+rVV10", "starting_structure": "a calculated one from the Alexandria database"}, "values": {"unscreened_plasma_energy_of_free_electrons_eV": null, "polarisation_of_plasmon_and_onset": "none, as they are those of the mean ε", "lowest_plasmon_eV": null, "interband_onset_eV": null, "reflectance_percent": {"450 nm": 32, "550 nm": 38, "633 nm": 39, "650 nm": 38}, "permittivity_at_633_nm": {"ε1": 12, "ε2": 10}, "interband_ε2": {"0.5 eV": 3.7, "0.75 eV": 4.4, "1 eV": 4.7, "1.25 eV": 4.6, "1.5 eV": 5.6, "2 eV": 11, "3 eV": 7.3, "5 eV": 7.7}, "colour_CIELAB": {"L*": 68, "a*": -1, "b*": 6, "C*": 6}, "sunlight_absorbed_by_an_opaque_piece_percent": 65, "daylight_through_a_10_nm_film_percent": 38, "width_of_hyperbolic_range_eV": 0.0, "absorption_of_a_small_sphere_in_water_um2_per_um3": {"400 to 700 nm": 13, "700 to 1350 nm": 2.7}, "mean_interband_ε2_from_800_to_2500_nm": 4.6}, "ground_state": {"method": "r²SCAN+rVV10", "program": "dft", "energy_above_hull_meV_per_atom": 34, "magnetic_order": "none"}, "notes_on_the_results": {"notes": ["In this method it is a semimetal, whose few free carriers depend on how the Fermi level is smeared. Their plasma energy comes out about 0.2 eV (0.3 across c and 0.1 along c), which is too rough to count as a value, and the plasmon gets none either.", "Up to 8 eV, the mean ε₂ of the transitions between bands has local peaks of 11 at 2.2 eV, 11 at 4.5 eV and 7.9 at 6.2 eV. It is already over 1 at 0.3 eV, the lowest energy that is looked at, so no onset is given.", "The absorption of a small sphere of it in water has no strong, clear peak between 0.5 and 5 eV, but rises to 55 μm² per μm³ by 5 eV. The sphere's plasmon needs ε₁ near −3.5 and a small ε₂.", "From 4.65 eV to 4.94 eV, ε₁ is negative for one polarisation and positive for another. But to count as hyperbolic it has to be larger in size than ε₂ in both, and no such range is 0.05 eV wide. Within that stretch it comes nearest at 4.76 eV, where ε is 1.1 + 8.5i across c and −0.78 + 8.9i along c.", "The remaining notes are on the crystal's structure and ground state.", "The ground state's bands, in r²SCAN+rVV10, touch or overlap only slightly, and that functional can close a real gap."]}, "run_times": {"this_property": ["r²SCAN+rVV10 single point with independent-particle optics (10 atoms, 200 k-points, 88 empty bands): 55 min on 4 vCPUs (AMD EPYC)."]}}